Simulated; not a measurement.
{"material": "amorphous Sc₀.₆Zr₀.₄O₁.₇ on SiGe", "family": "amorphous insulators on silicon, germanium and other cubic channels", "design": {"channel": "SiGe", "host": "Sc", "guest": "Zr", "share": 0.4, "nitrogen": 0}, "what": "one cell of amorphous Sc₀.₆Zr₀.₄O₁.₇", "formula": "Sc24Zr16O68", "method": "Quenched from the melt with the learned potential PET-MAD, which also gave the vibrations, and relaxed with its cell in r²SCAN (our DFT code). The gap with vibrations is from one snapshot, so its difference from the gap at rest is noisy. A gap is at Γ. It passes over one filled level for every 20 anions, and up to as many empty ones that are spread over fewer than ten atoms. The optical permittivity is from r²SCAN in VASP.", "check_against_measurements": {"summary": "This method failed its check, against internal photoemission from one group on 12 channels and photoemission from seven groups on silicon. Between channels, a change in the insulator's conduction edge over the channel's valence edge was 0.68 eV off (root mean square), where 0.5 was allowed and predicting no change gives 0.70. A change of insulator was 0.69 eV off for electrons, against 0.64, and 0.87 for holes, against 0.92. Without silica, both were about twice as far off as predicting no change. Against internal photoemission, the conduction edges of insulators other than silica lay 0.5 eV too low on silicon, on average, and 0.5 eV too high on germanium. Barriers for holes were 0.7 eV too high on average, and Al₂O₃'s and HfO₂'s on silicon 0.9 to 2.3 eV too high. Nine of the alloy channels weren't compared, SiGe among them. The channel's gap, which the barrier for electrons subtracts, is unchecked, as are the density, the permittivity and the bonds.", "properties": {}}, "caveats": ["By our own rule, a cell is partly crystallised if its cations' strongest Bragg peak is over half a perfect crystal's. Glassy ones have 0.15 to 0.4 of it, and some lie between.", "The hybrid's gaps of these glasses can miss those of real films by about 2 eV either way. Silica's is 9.9 eV against a measured 8.9 (Afanas'ev and Stesmans, 2000)."], "quench_ps": 14.4, "partly_crystallised": false, "density_g_cm3": 4.413, "optical_permittivity_zz": 4.319, "gap_ev": {"r2scan": 4.215, "hse06": 5.347, "dielectric_dependent_pbe0": 5.934, "dielectric_dependent_pbe0_with_vibrations": 5.338}, "cations": {"Sc": {"anions_around": 6.125, "median_bond_angstrom": 2.131}, "Zr": {"anions_around": 6.375, "median_bond_angstrom": 2.119}}, "largest_force_left_ev_angstrom": 0.017, "structure_from_learned_potential": {"lattice_angstrom": [[11.164, 0.0, 0.0], [0.0, 11.164, 0.0], [0.0, 0.0, 11.164]], "sites_fractional": [["O", 0.4842, 0.1414, 0.7], ["O", 0.9699, 0.8877, 0.5465], ["O", 0.6224, 0.368, 0.6207], ["O", 0.0924, 0.5177, 0.936], ["O", 0.6833, 0.5357, 0.4474], ["O", 0.8789, 0.6356, 0.2958], ["Zr", 0.3632, 0.9209, 0.4749], ["Zr", 0.6577, 0.9275, 0.3318], ["Sc", 0.0341, 0.9914, 0.3749], ["O", 0.1984, 0.3332, 0.0844], ["Sc", 0.4864, 0.481, 0.0769], ["O", 0.9737, 0.3486, 0.6746], ["O", 0.6798, 0.5931, 0.7109], ["Zr", 0.7486, 0.5734, 0.896], ["Zr", 0.3261, 0.2152, 0.7448], ["O", 0.6893, 0.7591, 0.892], ["Sc", 0.2251, 0.987, 0.181], ["Zr", 0.1623, 0.5026, 0.1444], ["O", 0.0228, 0.802, 0.3393], ["O", 0.2366, 0.7076, 0.8685], ["Sc", 0.4855, 0.2019, 0.2707], ["Sc", 0.9095, 0.7336, 0.4593], ["Sc", 0.046, 0.9693, 0.9812], ["O", 0.4805, 0.7993, 0.5855], ["O", 0.3963, 0.3798, 0.8042], ["O", 0.3775, 0.0988, 0.4562], ["Sc", 0.0845, 0.9758, 0.6521], ["O", 0.792, 0.4078, 0.2598], ["O", 0.9407, 0.8072, 0.9999], ["O", 0.1114, 0.5572, 0.3184], ["Sc", 0.1333, 0.4098, 0.6037], ["O", 0.8673, 0.1741, 0.1652], ["O", 0.2662, 0.2857, 0.586], ["O", 0.7523, 0.1564, 0.6519], ["Zr", 0.6452, 0.7885, 0.0681], ["O", 0.3895, 0.1407, 0.9101], ["Sc", 0.585, 0.7768, 0.7282], ["O", 0.6404, 0.0315, 0.4808], ["O", 0.0378, 0.946, 0.1676], ["Sc", 0.7143, 0.5709, 0.2584], ["O", 0.8792, 0.0967, 0.4186], ["O", 0.7764, 0.8997, 0.1666], ["O", 0.359, 0.1037, 0.1918], ["Zr", 0.7448, 0.0685, 0.0721], ["Sc", 0.0535, 0.6993, 0.9104], ["Sc", 0.5319, 0.478, 0.7356], ["Sc", 0.326, 0.213, 0.0562], ["O", 0.8248, 0.4191, 0.8447], ["O", 0.7478, 0.6265, 0.0761], ["O", 0.77, 0.842, 0.4398], ["Zr", 0.7715, 0.4719, 0.5841], ["O", 0.6841, 0.157, 0.9221], ["Sc", 0.5195, 0.4352, 0.4189], ["Zr", 0.3018, 0.7231, 0.0483], ["O", 0.7304, 0.8881, 0.7051], ["O", 0.3281, 0.7192, 0.4224], ["O", 0.1072, 0.0985, 0.5138], ["O", 0.603, 0.2726, 0.3965], ["O", 0.3219, 0.5307, 0.0069], ["O", 0.1752, 0.3557, 0.7868], ["O", 0.4824, 0.889, 0.344], ["O", 0.8432, 0.3364, 0.4681], ["Sc", 0.7718, 0.2357, 0.3214], ["Sc", 0.4521, 0.7106, 0.2743], ["O", 0.5856, 0.4959, 0.9241], ["O", 0.2131, 0.9292, 0.3701], ["O", 0.2036, 0.5663, 0.662], ["O", 0.0135, 0.3971, 0.1866], ["O", 0.9498, 0.082, 0.695], ["Zr", 0.2822, 0.8935, 0.8119], ["O", 0.3682, 0.3227, 0.3529], ["Sc", 0.9362, 0.7874, 0.1763], ["Zr", 0.2372, 0.2147, 0.4174], ["O", 0.6498, 0.1015, 0.2353], ["O", 0.9282, 0.5601, 0.5217], ["Zr", 0.9511, 0.4629, 0.3519], ["O", 0.3058, 0.6041, 0.2098], ["O", 0.5318, 0.5264, 0.2552], ["O", 0.4389, 0.5161, 0.554], ["O", 0.427, 0.6271, 0.7629], ["Zr", 0.0005, 0.3816, 0.8545], ["O", 0.9706, 0.2338, 0.9409], ["O", 0.1566, 0.1078, 0.0422], ["Sc", 0.7994, 0.9858, 0.5667], ["O", 0.4829, 0.7061, 0.075], ["Zr", 0.0426, 0.2236, 0.1298], ["O", 0.2345, 0.897, 0.9938], ["O", 0.8662, 0.0112, 0.9306], ["O", 0.0795, 0.3376, 0.446], ["O", 0.461, 0.8939, 0.8182], ["O", 0.5988, 0.9605, 0.021], ["Sc", 0.9538, 0.2091, 0.5479], ["Sc", 0.5998, 0.187, 0.5689], ["Zr", 0.3505, 0.6634, 0.5962], ["Sc", 0.8345, 0.1581, 0.8157], ["O", 0.1221, 0.1458, 0.2791], ["Sc", 0.1881, 0.7275, 0.3091], ["O", 0.4725, 0.3075, 0.1185], ["O", 0.0591, 0.8756, 0.8152], ["O", 0.3084, 0.8232, 0.198], ["O", 0.1158, 0.6839, 0.1008], ["O", 0.6307, 0.7477, 0.2536], ["Zr", 0.2705, 0.513, 0.8327], ["Sc", 0.5377, 0.0588, 0.8681], ["O", 0.2246, 0.0587, 0.7556], ["Sc", 0.8519, 0.8422, 0.8314], ["O", 0.2533, 0.8525, 0.6308], ["O", 0.9024, 0.6639, 0.8208]]}, "structure_after_r2scan": {"lattice_angstrom": [[11.115, 0.128, 0.072], [0.128, 10.875, 0.277], [0.072, 0.277, 11.297]], "sites_fractional": [["O", 0.4432, 0.1407, 0.6806], ["O", 0.979, 0.8803, 0.542], ["O", 0.6615, 0.3265, 0.6596], ["O", 0.1123, 0.5155, 0.9505], ["O", 0.6799, 0.5251, 0.4538], ["O", 0.8752, 0.6378, 0.2949], ["Zr", 0.3628, 0.9194, 0.4752], ["Zr", 0.6646, 0.9261, 0.3286], ["Sc", 0.0432, 0.9938, 0.3895], ["O", 0.2228, 0.337, 0.1215], ["Sc", 0.5069, 0.4939, 0.0789], ["O", 0.956, 0.3538, 0.6759], ["O", 0.6829, 0.569, 0.7135], ["Zr", 0.7407, 0.5468, 0.9015], ["Zr", 0.2993, 0.2205, 0.7537], ["O", 0.6776, 0.728, 0.8871], ["Sc", 0.23, 0.0004, 0.1689], ["Zr", 0.1698, 0.5087, 0.141], ["O", 0.0225, 0.8192, 0.3221], ["O", 0.2325, 0.7218, 0.8629], ["Sc", 0.4834, 0.1971, 0.2783], ["Sc", 0.9175, 0.732, 0.4475], ["Sc", 0.0657, 0.0388, 0.9414], ["O", 0.4797, 0.7938, 0.5852], ["O", 0.3826, 0.371, 0.8171], ["O", 0.3815, 0.1014, 0.4422], ["Sc", 0.0699, 0.9664, 0.6622], ["O", 0.7947, 0.4049, 0.2639], ["O", 0.8734, 0.7696, 0.0019], ["O", 0.1111, 0.5633, 0.3146], ["Sc", 0.115, 0.431, 0.6003], ["O", 0.8727, 0.1823, 0.167], ["O", 0.2496, 0.2938, 0.5874], ["O", 0.6794, 0.0841, 0.7151], ["Zr", 0.6709, 0.7776, 0.0634], ["O", 0.3905, 0.1306, 0.901], ["Sc", 0.5931, 0.7563, 0.7272], ["O", 0.6504, 0.0357, 0.4786], ["O", 0.0401, 0.9685, 0.1129], ["Sc", 0.7097, 0.5676, 0.2697], ["O", 0.8857, 0.0978, 0.4213], ["O", 0.7817, 0.912, 0.1702], ["O", 0.3771, 0.1013, 0.1793], ["Zr", 0.7544, 0.0863, 0.0702], ["Sc", 0.036, 0.7017, 0.9187], ["Sc", 0.5357, 0.4483, 0.7444], ["Sc", 0.3522, 0.2259, 0.048], ["O", 0.8112, 0.3722, 0.8646], ["O", 0.6985, 0.5804, 0.0799], ["O", 0.7716, 0.835, 0.4435], ["Zr", 0.7789, 0.4612, 0.5863], ["O", 0.6637, 0.1776, 0.9363], ["Sc", 0.5072, 0.4336, 0.4113], ["Zr", 0.306, 0.7359, 0.0418], ["O", 0.7511, 0.8459, 0.6986], ["O", 0.3373, 0.7091, 0.4202], ["O", 0.1129, 0.0947, 0.5239], ["O", 0.5976, 0.2721, 0.4065], ["O", 0.3376, 0.5422, 0.0039], ["O", 0.1609, 0.374, 0.778], ["O", 0.4886, 0.8919, 0.3449], ["O", 0.8415, 0.3306, 0.4682], ["Sc", 0.7712, 0.2299, 0.3269], ["Sc", 0.4559, 0.7236, 0.2635], ["O", 0.5799, 0.4664, 0.9162], ["O", 0.2174, 0.9215, 0.3724], ["O", 0.2087, 0.5773, 0.6554], ["O", 0.0136, 0.4086, 0.1791], ["O", 0.9138, 0.0854, 0.6755], ["Zr", 0.2989, 0.9033, 0.8081], ["O", 0.3639, 0.3318, 0.3546], ["Sc", 0.9522, 0.8167, 0.1574], ["Zr", 0.2351, 0.225, 0.4234], ["O", 0.6504, 0.1058, 0.2338], ["O", 0.9397, 0.554, 0.5204], ["Zr", 0.9523, 0.4642, 0.3439], ["O", 0.3048, 0.6153, 0.2032], ["O", 0.5258, 0.5394, 0.2626], ["O", 0.4525, 0.4871, 0.5691], ["O", 0.4327, 0.6149, 0.7612], ["Zr", 0.9926, 0.3999, 0.8563], ["O", 0.0084, 0.2424, 0.954], ["O", 0.1864, 0.1331, 0.0399], ["Sc", 0.7973, 0.9707, 0.5715], ["O", 0.4887, 0.73, 0.0719], ["Zr", 0.0536, 0.2335, 0.1332], ["O", 0.2496, 0.9124, 0.9816], ["O", 0.872, 0.0535, 0.9235], ["O", 0.0765, 0.3415, 0.4444], ["O", 0.475, 0.89, 0.8108], ["O", 0.6629, 0.9443, 0.9697], ["Sc", 0.962, 0.211, 0.5439], ["Sc", 0.5845, 0.1722, 0.5762], ["Zr", 0.367, 0.6459, 0.5916], ["Sc", 0.7895, 0.1948, 0.8027], ["O", 0.129, 0.1389, 0.2823], ["Sc", 0.1939, 0.7307, 0.3091], ["O", 0.4864, 0.3178, 0.1305], ["O", 0.0161, 0.8759, 0.8277], ["O", 0.3067, 0.8322, 0.1929], ["O", 0.107, 0.7056, 0.0902], ["O", 0.6393, 0.7517, 0.2474], ["Zr", 0.2688, 0.5236, 0.8367], ["Sc", 0.5495, 0.0598, 0.8475], ["O", 0.1826, 0.0654, 0.7837], ["Sc", 0.8212, 0.8851, 0.8553], ["O", 0.2501, 0.8788, 0.6353], ["O", 0.9202, 0.5829, 0.8458]]}, "run_times": ["r²SCAN and HSE06 on the channel's crystal in our DFT code (8 atoms): 40 s on 16 vCPUs (AMD EPYC).", "melt, quench and vibrations of the glass with PET-MAD, 6 runs (108 atoms): 1,836 to 2,384 s each on 4 vCPUs (AMD EPYC).", "r²SCAN relaxation of the glass in our DFT code, 6 runs (108 atoms): 117 to 609 s each on 16 vCPUs (AMD EPYC, Intel Xeon).", "levels of the glass in our DFT code, once with HSE06 and twice with dielectric-dependent PBE0, 6 runs (108 atoms): 247 to 283 s each on 16 vCPUs (AMD EPYC).", "melt and quench of the insulator on the channel with PET-MAD, 10 runs (220 atoms): 506 to 2,006 s each on 16 vCPUs (AMD EPYC, Intel Xeon).", "r²SCAN relaxation of the stack in our DFT code, 10 runs (220 atoms): 151 to 475 s each on 16 vCPUs (AMD EPYC, Intel Xeon)."]}